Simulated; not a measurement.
{"formula": "TlAgTe", "space_group": "Pnma", "property": "point defect", "of": {"defect": "Ag vacancy"}, "method": {"name": "r²SCAN+rVV10 supercell at one k-point, searched from several starting structures in PBEsol, corrected for its size, and set against HSE06's band edges", "program": "VASP 6.6.1, with our DFT code for the band edges and the permittivity, and pydefect 0.10.1 for the correction"}, "notes": ["Charges from +1 to −1 were calculated, in a supercell of 48 atoms whose images lie 11.7 Å apart. There, at one mean-value k-point, away from Γ, VASP relaxed six defect structures with PBEsol, and then, with r²SCAN+rVV10, the best at each charge that the defect held. A relaxation stops, often at its first step in the second functional, once it is predicted to gain under 4 meV more in the first or 8 meV in the second, and that gain is counted. One that runs out of steps may have up to 50 meV left. The size correction (after Kumagai and Oba) uses a static permittivity of 30 to 44 by axis.", "The remaining notes are on the crystal's structure and ground state.", "r²SCAN+rVV10 puts Cu's and Ag's filled d levels too high, so such a compound's gap is typically 0.6 to 1.1 eV too narrow, and can close.", "With spin–orbit coupling a gap in r²SCAN+rVV10 is usually too narrow, so it needn't be nearer the real one than the gap without."], "structure": {"cell": {"a": 8.696, "b": 4.885, "c": 7.823}, "sites": [["Tl", "4c", 0.0144, 0.25, 0.1761], ["Ag", "4c", 0.335, 0.25, 0.916], ["Te", "4c", 0.1842, 0.25, 0.6013]], "relaxed_in": "r²SCAN+rVV10", "starting_structure": "a measured one from the Crystallography Open Database"}, "values": {"host_band_gap_eV": 1.08, "stable_charges": [0, -1], "transition_levels": [{"charges": "0/-1", "above_valence_band_eV": 0.01, "below_conduction_band_eV": 1.08, "kind": "shallow acceptor"}], "formation_energy_with_fermi_level_at_valence_band_top_eV": {"0": 0.42, "-1": 0.43}, "formation_energy_with_fermi_level_in_mid_gap_eV": -0.11, "growth_for_these_energies": {"favours_the_defect": "most", "chemical_potentials_from_elements_at_0_K_eV": {"Ag": -0.18}, "in_equilibrium_with": ["solid TlTe from the Materials Project"]}, "opposite_growth": {"chemical_potentials_from_elements_at_0_K_eV": {"Ag": 0.0}, "in_equilibrium_with": ["elemental Ag"], "adds_to_formation_energy_eV": 0.18}}, "ground_state": {"method": "r²SCAN+rVV10", "program": "our DFT code", "energy_above_hull_meV_per_atom": 0, "magnetic_order": "none"}, "repeats": [{"of": "the study of a defect", "report": ["With r²SCAN+rVV10, our DFT code recomputed the charge states that are stable or nearly so, on VASP's structures, with its own PAW files and elemental energies. The conditions of growth, the permittivity and HSE06's shift of the band edges weren't recomputed. Our DFT code's orbitals weren't examined, so VASP's runs decide which states count, and which of them move with a band edge. VASP's values are in brackets. Counting from the valence-band top, it has (0/−1) shallow, under 0.01 eV from the valence-band top by a hydrogen-like model (shallow, under 0.01 eV from the valence-band top by a hydrogen-like model). The defect's formation energy in mid-gap is −0.09 eV (−0.11 eV). A shallow level comes from our DFT code's own mass, but the search for a deeper state wasn't repeated.", "VASP finds no donor level, and the states that our DFT code repeated give none. A shallow level is a hydrogen-like estimate from our DFT code's own mass, and the search for a deeper state wasn't repeated."], "run_times": {"this_calculation": ["Our DFT code, r²SCAN+rVV10 single point, 2 runs (1 k-point): 46 s (47 atoms, charged cell) and 48 s (48 atoms) on 4 vCPUs (Intel Xeon).", "pydefect, finite-size charge corrections: 3 s on 4 vCPUs (AMD EPYC).", "Our DFT code, r²SCAN+rVV10 single point with band energies (12 atoms, 72 k-points, bands at 4 k-points): 29 s on 4 vCPUs (Intel Xeon).", "Our DFT code, r²SCAN+rVV10 single point with band energies (12 atoms, 72 k-points, bands at 26 k-points): 12 s on 16 vCPUs (Intel Xeon).", "Together these used 12 vCPU-minutes."]}}], "notes_on_the_results": {"notes": ["Aligned by the mean electrostatic potential, HSE06's valence-band top lies 0.23 eV below r²SCAN+rVV10's, and its conduction-band bottom 0.03 eV above r²SCAN+rVV10's, whose gap is 0.83 eV with the supercell's settings. These values leave out spin–orbit coupling, which narrows the ground state's gap by 0.25 eV. Unless it is said below, a deep level stays put while those edges move, so its depth changes by that edge's shift.", "The level (0/−1) is shallow: no deeper state of its hole was found by a search that began in PBEsol, and a hydrogen-like model with a calculated band mass of 0.55 free-electron masses binds it by under 0.01 eV.", "At a charge of −1, its 4 nearest Te (at first 2.79 to 3.04 Å away) move by up to 0.1 Å outwards and 0.1 Å inwards, and its 2 nearest Tl (at first 3.35 Å away) move about 0.25 Å inwards.", "With the Fermi level less than 0.66 eV below the conduction-band bottom its energy is below zero, so it would form until it had pushed the Fermi level back."], "on_the_method": {"known_error": "This sort of defect wasn't checked systematically, but donors' levels deeper than 0.1 eV were 0.4 eV from measured ones on average, and anion vacancies' 0.6 eV; formation energies were 0.5 eV off for Schottky and Frenkel pairs, nearly all in halides, and a like calculation of neutral oxygen vacancies was 0.8 eV off."}}, "run_times": {"this_property": ["Our DFT code, r²SCAN single point, 2 runs (12 atoms): 9 s (45 k-points) and 13 s (128 k-points) on 4 vCPUs (Intel Xeon 6975P-C).", "Our DFT code, r²SCAN single point with band energies, 5 runs (12 atoms, 72 k-points): from 12 s (bands at 10 k-points) to 38 s (bands at 87 k-points) on 4 vCPUs, summing to 1.9 min.", "Our DFT code, HSE06 single point with band energies (12 atoms, 54 k-points, bands at 8 k-points): 5.2 min on 16 vCPUs (AMD EPYC).", "Our DFT code, HSE06 single point (12 atoms, 54 k-points): 2.1 min on 16 vCPUs (AMD EPYC).", "Our DFT code, r²SCAN single point with band energies (12 atoms, 72 k-points, bands at 4 k-points): 17 s on 4 vCPUs (AMD EPYC).", "Our DFT code, r²SCAN DFPT Γ-point phonons, permittivity and Born charges with their ground state (12 atoms, 72 k-points, 270-point k-mesh for the density and further k-points of its own for the field's response): 3.3 min on 16 vCPUs (AMD EPYC).", "pydefect, finite-size charge corrections, 5 runs: 2 to 3 s each on 4 vCPUs, summing to 12 s.", "Its runs, timed or not, include those on the perfect crystal, and any on an element, but not those behind its hull of competing phases."]}}